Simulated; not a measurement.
{"formula": "C26H30O19", "space_group": "C2", "property": "band gap", "method": {"name": "HSE06, without phonons or spin–orbit coupling, but for the values that name the coupling", "program": "dft", "known_error": ""}, "notes": ["Coordinates of k are in the reciprocal axes of the conventional cell."], "values": {"band_gap_eV": 3.72, "gap_type": "indirect", "valence_top_at": "zone-boundary point k = (0, 1, 0)", "conduction_bottom_at": "zone-boundary point k = (0, 0, 0.5)", "least_direct_gap_eV": 3.76, "least_direct_gap_at": "zone-boundary point k = (0, 1, 0.5)", "band_gap_with_spin_orbit_eV": 3.72}, "structure": {"cell": {"a": 8.016, "b": 11.472, "c": 13.734, "beta": 96.15}, "sites": [["C", "4c", 0.011, 0, 0.2809], ["C", "4c", 0.0102, 0.7991, 0.3421], ["C", "4c", 0.0189, 0.8748, 0.2528], ["C", "4c", 0.0316, 0.2351, 0.3365], ["C", "4c", 0.0329, 0.672, 0.3169], ["C", "4c", 0.0481, 0.2023, 0.7556], ["C", "4c", 0.0564, 0.0851, 0.7836], ["C", "4c", 0.0884, 0.0329, 0.3734], ["C", "4c", 0.084, 0.6386, 0.7744], ["C", "4c", 0.0999, 0.1505, 0.401], ["C", "4c", 0.0939, 0.7296, 0.8559], ["C", "4c", 0.1661, 0.9441, 0.4398], ["C", "4c", 0.2413, 0.7065, 0.9315], ["H", "4c", 0.0045, 0.4915, 0.9413], ["H", "4c", 0.0233, 0.73, 0.1092], ["H", "4c", 0.0278, 0.4708, 0.7671], ["H", "4c", 0.0926, 0.5776, 0.4353], ["H", "4c", 0.1108, 0.8122, 0.6292], ["H", "4c", 0.1108, 0.3745, 0.4104], ["H", "4c", 0.1366, 0.8577, 0.2207], ["H", "4c", 0.1632, 0.6588, 0.3012], ["H", "4c", 0.1423, 0.9781, 0.8813], ["H", "4c", 0.1635, 0.2601, 0.8798], ["H", "4c", 0.1638, 0.175, 0.4715], ["H", "4c", 0.1426, 0.2093, 0.1036], ["H", "4c", 0.1704, 0.3505, 0.0035], ["H", "4c", 0.2095, 0.6273, 0.7508], ["H", "4c", 0.2303, 0.6199, 0.9628], ["O", "2a", 0, 0.4435, 0], ["O", "4c", 0.0077, 0.5984, 0.6072], ["O", "4c", 0.0334, 0.3509, 0.3533], ["O", "4c", 0.0304, 0.533, 0.8155], ["O", "4c", 0.1108, 0.2877, 0.8149], ["O", "4c", 0.1193, 0.8432, 0.8166], ["O", "4c", 0.1286, 0.0628, 0.8757], ["O", "4c", 0.1408, 0.8307, 0.4184], ["O", "4c", 0.2447, 0.4658, 0.484], ["O", "4c", 0.2522, 0.2897, 0.9913]], "relaxed_in": "r²SCAN+rVV10", "starting_structure": "a measured one from the Crystallography Open Database"}, "ground_state": {"method": "r²SCAN+rVV10", "program": "dft", "energy_above_hull_meV_per_atom": 209, "band_gap_eV": 2.92, "magnetic_order": "none"}, "notes_on_the_results": {"notes": ["Spin–orbit coupling doesn't change the gap in r²SCAN on this structure, and so is taken not to change HSE06's.", "The remaining notes are on the crystal's structure and ground state.", "Its volume ends 5% smaller than in the measured structure from which it began. The calculation leaves out thermal and zero-point expansion."]}, "run_times": {"this_property": ["HSE06 single point with band energies (75 atoms, 18 k-points, bands at 4 k-points): 2.3 min on 32 vCPUs (Intel Xeon).", "r²SCAN single point, 2 runs (75 atoms): 23 s (18 k-points) and 83 s (72 k-points) on 16 vCPUs (Intel Xeon).", "r²SCAN single point with band energies, 2 runs (75 atoms, 18 k-points): 64 s (bands at 33 k-points) and 65 s (bands at 54 k-points) on 16 vCPUs (Intel Xeon).", "r²SCAN+SOC single point with band energies (75 atoms, 18 k-points, with a search for the band edges over many further k-points): 4.0 min on 16 vCPUs (Intel Xeon).", "Together these used 3.3 vCPU-hours.", "Of these, the runs added for a study of the band edges with spin–orbit coupling (methods run: r²SCAN, r²SCAN+SOC) used 2.1 vCPU-hours.", "A calculation may also rest on runs that weren't added for it."]}}